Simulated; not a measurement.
{"subject": "A step of wet etching: the Si–Br bond of Si(SiH₃)₃–Br, attacked in water by HF, with 4 further water molecules", "context": "The cluster is a free molecule that stands for one site of silicon after a halogen's etch, with no lattice to hold it. The etchant is met in dilute HF. Clusters and etchants are crossed systematically, so this needn't be a workable etch, and one step's rate isn't a film's etch rate.", "cluster_smiles": "[SiH3][Si:1]([SiH3])([SiH3])[Br:2]", "etchant_smiles": "[FH:3]", "numbered_atoms": "1 is the centre, 2 leaves it, and 3 or an atom like it attacks. Protons on N, O, S and halogens are free to move, so the names are of the starting forms.", "total_charge": 0, "method": {"search": "A learned potential (OrbMol-v2), with a correction for the solvent that we fitted to DFT, searched at random for the complexes, intermediates and saddles, with protons passing directly or by way of the other molecules. It kept only paths on which the named etchant breaks the named bond, though a water may bind the centre too, and which leave the cluster's other bonds whole. So an attack by another of the molecules, on another bond or on a capping group may be faster. Most of that search ran on a quicker network that we taught to copy the potential, which then refined the lowest. All structures are closed shells, so no path by way of radicals, or of the solid's own electrons and holes, was searched.", "structures_and_vibrations": "B3LYP-D4 in PySCF, in a C-PCM continuum of water with SMD's radii (but at least 2 Å for metals), then converged the lowest candidates, followed each saddle downhill to both its ends by relaxations in short steps, and gave the vibrations, by differences of its forces. Its basis is def2-SVP on H to F, and def2-TZVP on heavier atoms without the main groups' f functions, with diffuse functions on N, chalcogens and halogens. Every structure, vibration and energy here is from DFT or beyond. ", "energies": "Final energies are single points by PySCF, in the def2-TZVPD basis with density fitting, in SMD's continuum of water at 25 °C, with SMD18's radii for Br and I and at least 2 Å for each metal. Elements past Kr have def2's scalar-relativistic core potentials, and there is no other relativity, no spin–orbit coupling and no counterpoise correction. The second continuum is C-PCM, with 1.2 times the van der Waals radii (1.32 Å for H, and at least 2.4 Å for metals) and no surface tensions. The values in a vacuum are on the same structures. There most ions with two or more negative charges don't bind their last electrons, which only the basis holds in. CCSD(T) is a composite estimate of its basis limit in a vacuum, with ωB97M-V's solvation energy added: Hartree–Fock in quadruple zeta, MP2's correlation extrapolated from triple and quadruple zeta (both by PySCF), and Psi4's DLPNO-CCSD(T) less its local MP2 in triple zeta, with its normal cut-offs, but for a tight one on pairs and looser ones on triples. The bases are jun-cc-pV(n+d)Z for H, B to F and Al to Cl, cc-pwCVnZ for the d block, and aug-cc-pwCVnZ less its highest diffuse shell for the heavier p block, with core potentials from Cu on. The d block's outer cores and the heavier p block's d shells are correlated, and other cores are frozen. On 14 small reactions of ours, the local approximation was 0.014 eV (0.6% of their mean size) from canonical CCSD(T) on average, and at most 0.04 eV (3%), and bound every complex a little too weakly.", "charges_and_bond_orders": "Charges, Wiberg's bond orders (both in intrinsic atomic orbitals) and frontier levels are ωB97M-V's in SMD. Atoms are numbered by their lines in that point's own structure, and angles are in degrees.", "free_energies": "A free energy adds to each method's energy the zero-point and thermal terms of a rigid rotor and harmonic oscillator, with Grimme's free-rotor entropy for soft modes, at 1 mol/L. Each state is the lowest arrangement that was found for it, with no symmetry number or entropy of conformers, so values are for one bond. Changes of conformer and of hydrogen bonds, the moves of protons away from an intermediate's centre or within the reactants' and products' complexes, and a metal's uptake of water are all taken to be fast.", "barriers_and_rates": "The barrier is the largest rise in free energy along the path, from the separate reactants, their complex, or any intermediate that is reached before that rise's top. B3LYP-D4, with estimated thermal terms, judges which minima off the path are so reached. But where such a minimum seemed deep enough to raise the barrier, and its way in lay within about 30 kJ/mol of that top, ωB97M-V at 25 °C settles it for all methods. Every method's barrier is along the path that is lowest by ωB97M-V, which needn't be its own lowest. Rates are Eyring's, with no tunnelling or recrossing. The continuum is that of pure water at 25 °C at every temperature, which is a rough stand-in for a hot or concentrated bath, and its own entropy is counted in the energy. Bringing molecules together costs a gas's entropy here, so a barrier from the separate reactants probably grows too fast with temperature, by roughly 15 kJ/mol in 100 K, and these rates give no reliable activation energy."}, "known_errors": "These calculations missed their check against measurements, in every method. On 31 measured rates of molecules in water, ωB97M-V's barriers are 13 kJ/mol (17%) off on average, which is over a hundredfold in rate. It orders 49 of 53 clearly different pairs of molecules' rates rightly, but its differences are about as far off as the measured ones are large. Against 19 etch rates of Si, Ge and their compounds, each taken as one site's barrier, it's 27 kJ/mol (30%) off, and orders only 16 of 21 clear pairs rightly, so it doesn't predict selectivities. Its 22 activation energies are 30 kJ/mol (51%) too low on average. No molecule tested an oxidation, fluoride's attack on Si, or any bond of Si or Ge but Si–O, and nothing tested HfO₂, ZrO₂, a low-k film or any III–V compound but AlN. In our own tests, three new searches in place of the one, with an earlier and less thorough way of following them up, moved 102 barriers by 4 kJ/mol (6%) on average, 13 of them by over 10, and by at most 26. Converging and vibrating the structures again in a triple-zeta basis on every atom moved 21 smaller cases' barriers by 1.2 kJ/mol (1.4%) on average, and by at most 4. The forces leave out the grid's response. Adding it, on a finer grid, moved 34 structures' free energies by 0.3 kJ/mol on average (0.4% of a typical barrier), and by at most 3.", "separate_reactants": {"about": "The zero of every level is the cluster alone at 1 mol/L, and the etchant together with its waters at 1 mol/L, each in the continuum.", "cluster": {"centre": "Si2", "centre's_charge": 0.14, "centre's_neighbours": [{"atoms": "Si2–Br5", "group": "Br, which leaves", "length_ang": 2.303, "bond_order": 0.86, "charge": -0.32, "hydrogen_bonds_accepted": 0}, {"atoms": "Si2–Si1", "group": "SiH₃", "length_ang": 2.346, "bond_order": 0.97, "charge": 0.42, "angle_from_the_leaving_atom": 106}, {"atoms": "Si2–Si3", "group": "SiH₃", "length_ang": 2.346, "bond_order": 0.97, "charge": 0.42, "angle_from_the_leaving_atom": 106}, {"atoms": "Si2–Si4", "group": "SiH₃", "length_ang": 2.346, "bond_order": 0.97, "charge": 0.42, "angle_from_the_leaving_atom": 106}], "highest_filled_eV": -9.547, "lowest_empty_eV": 0.407}, "etchant_with_its_waters": {"molecules": "HF + 4 H₂O", "highest_filled_eV": -11.544, "imaginary_modes_counted_as_real_per_cm": ["13i"]}}, "mechanism": "associative: the centre takes a new group, and the bond breaks afterwards", "lowest_path_found": [{"point": "the reactants' complex", "molecules": "Si₄H₉Br + HF + 4 H₂O", "free_energy_at_25_C_kJ_per_mol": {"ωB97M-V": 29.7, "PBE0-D3(BJ)": 35.1, "r²SCAN-D4": 33.2, "LC-ωPBE-D3(BJ)": 32.6, "ωB97M-V in C-PCM": 32.9}, "energy_without_thermal_terms_by_ωB97M-V_kJ_per_mol": -30.1, "centre": "Si2", "centre's_charge": 0.16, "centre's_neighbours": [{"atoms": "Si2–Br5", "group": "Br, which leaves", "length_ang": 2.354, "bond_order": 0.78, "charge": -0.38, "hydrogen_bonds_accepted": 0}, {"atoms": "Si2–Si1", "group": "SiH₃", "length_ang": 2.346, "bond_order": 0.98, "charge": 0.43, "angle_from_the_leaving_atom": 99}, {"atoms": "Si2–Si3", "group": "SiH₃", "length_ang": 2.348, "bond_order": 0.97, "charge": 0.43, "angle_from_the_leaving_atom": 105}, {"atoms": "Si2–Si4", "group": "SiH₃", "length_ang": 2.346, "bond_order": 0.98, "charge": 0.43, "angle_from_the_leaving_atom": 99}]}, {"point": "held point 1", "what": "No lower saddle was found for this part, in which Si2–F6 forms and H20 moves from F6 to O8. In its place this is the structure relaxed with Si2–F6 held apart, from which DFT falls to the bonded side when it's let go.", "force_left_on_that_bond_eV_per_ang": 0.07, "free_energy_at_25_C_kJ_per_mol": {"ωB97M-V": 29.5, "PBE0-D3(BJ)": 35.5, "r²SCAN-D4": 30.0, "LC-ωPBE-D3(BJ)": 32.4, "ωB97M-V in C-PCM": 36.8}, "energy_without_thermal_terms_by_ωB97M-V_kJ_per_mol": -27.7, "note": "By ωB97M-V, with the thermal terms, it lies under a neighbouring minimum, and so is no barrier from that side.", "centre": "Si2", "centre's_charge": 0.15, "centre's_neighbours": [{"atoms": "Si2–Br5", "group": "Br, which leaves", "length_ang": 2.322, "bond_order": 0.83, "charge": -0.34, "hydrogen_bonds_accepted": 0}, {"atoms": "Si2–Si1", "group": "SiH₃", "length_ang": 2.345, "bond_order": 0.98, "charge": 0.43, "angle_from_the_leaving_atom": 102}, {"atoms": "Si2–Si3", "group": "SiH₃", "length_ang": 2.345, "bond_order": 0.98, "charge": 0.42, "angle_from_the_leaving_atom": 102}, {"atoms": "Si2–Si4", "group": "SiH₃", "length_ang": 2.356, "bond_order": 0.97, "charge": 0.43, "angle_from_the_leaving_atom": 106}, {"atoms": "Si2–F6", "group": "FH", "length_ang": 3.278, "bond_order": 0, "charge": -0.58, "hydrogen_bonds_accepted": 1, "angle_from_the_leaving_atom": 170}]}, {"point": "intermediate 1", "what": "an adduct", "molecules": "Si₄H₉BrF⁻ + H₃O⁺ + 3 H₂O", "free_energy_at_25_C_kJ_per_mol": {"ωB97M-V": -7.0, "PBE0-D3(BJ)": 4.0, "r²SCAN-D4": -1.2, "LC-ωPBE-D3(BJ)": 3.0, "ωB97M-V in C-PCM": 1.4}, "energy_without_thermal_terms_by_ωB97M-V_kJ_per_mol": -71.1, "centre": "Si2", "centre's_charge": 0.42, "centre's_neighbours": [{"atoms": "Si2–Br5", "group": "Br, which leaves", "length_ang": 2.872, "bond_order": 0.27, "charge": -0.68, "hydrogen_bonds_accepted": 0}, {"atoms": "Si2–Si1", "group": "SiH₃", "length_ang": 2.342, "bond_order": 0.98, "charge": 0.4, "angle_from_the_leaving_atom": 80}, {"atoms": "Si2–Si3", "group": "SiH₃", "length_ang": 2.341, "bond_order": 0.98, "charge": 0.4, "angle_from_the_leaving_atom": 81}, {"atoms": "Si2–Si4", "group": "SiH₃", "length_ang": 2.341, "bond_order": 0.98, "charge": 0.4, "angle_from_the_leaving_atom": 81}, {"atoms": "Si2–F6", "group": "F", "length_ang": 1.749, "bond_order": 0.44, "charge": -0.6, "hydrogen_bonds_accepted": 2, "angle_from_the_leaving_atom": 180}], "imaginary_modes_counted_as_real_per_cm": ["20i"]}, {"point": "held point 2", "what": "No clearly lower saddle was found for this part, in which Si2–Br5 breaks. So B3LYP-D4 held that bond at a series of lengths, and relaxed each structure from its neighbour, starting from an arrangement that the learned potential had searched for. All of that scan lies under a minimum with the bond whole, in another arrangement, so this is that minimum, with the bond held. Any barrier between the two arrangements isn't counted.", "scan's_lengths_ang": [2.88, 2.91, 3.06], "scan's_B3LYP-D4_energies_above_a_minimum_with_the_bond_whole_kJ_per_mol": [-6.4, -7.2, -10.1], "free_energy_at_25_C_kJ_per_mol": {"ωB97M-V": -6.6, "PBE0-D3(BJ)": 4.5, "r²SCAN-D4": -0.7, "LC-ωPBE-D3(BJ)": 3.4, "ωB97M-V in C-PCM": 1.9}, "energy_without_thermal_terms_by_ωB97M-V_kJ_per_mol": -71.1, "centre": "Si2", "centre's_charge": 0.42, "centre's_neighbours": [{"atoms": "Si2–Br5", "group": "Br, which leaves", "length_ang": 2.872, "bond_order": 0.27, "charge": -0.68, "hydrogen_bonds_accepted": 0}, {"atoms": "Si2–Si1", "group": "SiH₃", "length_ang": 2.342, "bond_order": 0.98, "charge": 0.4, "angle_from_the_leaving_atom": 80}, {"atoms": "Si2–Si3", "group": "SiH₃", "length_ang": 2.341, "bond_order": 0.98, "charge": 0.4, "angle_from_the_leaving_atom": 81}, {"atoms": "Si2–Si4", "group": "SiH₃", "length_ang": 2.341, "bond_order": 0.98, "charge": 0.4, "angle_from_the_leaving_atom": 81}, {"atoms": "Si2–F6", "group": "F", "length_ang": 1.749, "bond_order": 0.44, "charge": -0.6, "hydrogen_bonds_accepted": 2, "angle_from_the_leaving_atom": 180}], "other_imaginary_modes_counted_as_real_per_cm": ["20i"]}, {"point": "the products' complex", "molecules": "Si₄H₉F + Br⁻ + H₃O⁺ + 3 H₂O", "free_energy_at_25_C_kJ_per_mol": {"ωB97M-V": -24.4, "PBE0-D3(BJ)": -15.1, "r²SCAN-D4": -19.3, "LC-ωPBE-D3(BJ)": -17.5, "ωB97M-V in C-PCM": -15.5}, "energy_without_thermal_terms_by_ωB97M-V_kJ_per_mol": -85.3, "centre": "Si2", "centre's_charge": 0.51, "centre's_neighbours": [{"atoms": "Si2–Br5", "group": "Br, which leaves", "length_ang": 3.189, "bond_order": 0.13, "charge": -0.67, "hydrogen_bonds_accepted": 2}, {"atoms": "Si2–Si1", "group": "SiH₃", "length_ang": 2.352, "bond_order": 0.97, "charge": 0.39}, {"atoms": "Si2–Si3", "group": "SiH₃", "length_ang": 2.351, "bond_order": 0.97, "charge": 0.37}, {"atoms": "Si2–Si4", "group": "SiH₃", "length_ang": 2.351, "bond_order": 0.97, "charge": 0.39}, {"atoms": "Si2–F6", "group": "F", "length_ang": 1.68, "bond_order": 0.53, "charge": -0.62, "hydrogen_bonds_accepted": 0}], "imaginary_modes_counted_as_real_per_cm": ["99i", "2i"]}], "barrier": {"at_25_C_kJ_per_mol": {"ωB97M-V": 29.7, "PBE0-D3(BJ)": 35.5, "r²SCAN-D4": 33.2, "LC-ωPBE-D3(BJ)": 32.6, "ωB97M-V in C-PCM": 36.8}, "range_over_the_methods_kJ_per_mol": 7.1, "that_range_as_percent_of_ωB97M-V's_barrier": 24, "by_ωB97M-V_it_runs": "from the separate reactants to the reactants' complex", "its_parts_by_ωB97M-V_kJ_per_mol": {"energy_in_a_vacuum": -27.2, "the_continuum": -2.8, "zero_point_energy": 8.2, "thermal_enthalpy": 2.9, "minus_T_times_entropy": 48.6}, "the_same_rise_by_the_structures'_B3LYP-D4_kJ_per_mol": 37.7}, "rates": [{"celsius": 25, "barrier_by_ωB97M-V_kJ_per_mol": 29.7, "log10_of_the_rate_per_second_with_1_mol_per_L_of_etchant": {"ωB97M-V": 7.6, "PBE0-D3(BJ)": 6.6, "r²SCAN-D4": 7.0, "LC-ωPBE-D3(BJ)": 7.1, "ωB97M-V in C-PCM": 6.4}}, {"celsius": 80, "barrier_by_ωB97M-V_kJ_per_mol": 39.5, "log10_of_the_rate_per_second_with_1_mol_per_L_of_etchant": {"ωB97M-V": 7.0, "PBE0-D3(BJ)": 6.1, "r²SCAN-D4": 6.5, "LC-ωPBE-D3(BJ)": 6.6, "ωB97M-V in C-PCM": 6.0}}], "net_reaction": {"about": "That bond's reaction with the neutral reagent, between separate molecules in the continuum with no explicit water, each at 1 mol/L but for water, which is pure. Against eight measured equilibria, ωB97M-V's net reactions are 28 kJ/mol (109%) too favourable for the four in which HF replaces a borate's OH, and 6 (47%) off on average for the rest. Against the NBS tables (Wagman et al., J. Phys. Chem. Ref. Data 11, Suppl. 2, 1982), ωB97M-V in SMD hydrates a lone HF 14 kJ/mol (43%) too weakly, and a water 4 kJ/mol (16%) too strongly, which by itself makes the side with HF too high.", "smiles": "F + [SiH3][Si]([SiH3])([SiH3])Br >> Br + F[Si]([SiH3])([SiH3])[SiH3]", "free_energy_at_25_C_kJ_per_mol": {"ωB97M-V": -4.9, "PBE0-D3(BJ)": 5.1, "r²SCAN-D4": -7.2, "LC-ωPBE-D3(BJ)": -0.6, "CCSD(T)": -0.7, "ωB97M-V in C-PCM": -8.6}, "energy_without_thermal_terms_by_ωB97M-V_kJ_per_mol": 3.7}, "starts_in_the_search": 11138, "doubts": ["Some of these results are doubtful; see the notes after them."], "series": ["Si–Br, with H or SiH₃ on the centre, in which what changes is the number of SiH₃ groups on the centre", "Si(SiH₃)₃–Br with each etchant"], "structures_ang": {"the separate cluster": ["Si 1.921 -0.595 1.038", "Si -0.146 0.277 0.353", "Si -1.798 -1.371 0.111", "Si 0.032 1.670 -1.526", "Br -0.856 1.632 2.076", "H 1.742 -1.371 2.292", "H 2.877 0.517 1.278", "H 2.455 -1.486 -0.024", "H -1.923 -2.139 1.376", "H -3.098 -0.729 -0.208", "H -1.415 -2.291 -0.992", "H 0.496 0.867 -2.688", "H -1.294 2.265 -1.833", "H 1.008 2.754 -1.251"], "the reactants' complex": ["Si 0.624 -2.374 -2.184", "Si -1.065 -1.811 -0.657", "Si -2.785 -0.443 -1.485", "Si -0.447 -1.428 1.573", "Br -2.062 -3.927 -0.395", "F 2.980 1.305 1.943", "O -0.961 2.609 0.597", "O 0.782 2.781 2.697", "O 2.486 0.029 -0.036", "O 0.096 0.717 -0.979", "H 1.321 -1.191 -2.745", "H 0.000 -3.136 -3.298", "H 1.615 -3.252 -1.509", "H -3.077 0.647 -0.519", "H -4.023 -1.241 -1.685", "H -2.390 0.154 -2.786", "H 0.544 -2.460 1.978", "H -1.665 -1.587 2.411", "H 0.123 -0.082 1.807", "H 2.780 0.768 1.090", "H -1.797 2.266 0.949", "H -0.360 2.689 1.381", "H 1.083 3.688 2.859", "H 1.592 2.284 2.450", "H 3.159 0.151 -0.724", "H 1.621 0.335 -0.435", "H -0.300 1.439 -0.415", "H 0.125 1.071 -1.881"], "held point 1": ["Si -1.964 1.053 2.025", "Si 0.267 0.336 2.111", "Si 1.741 1.156 0.482", "Si 0.491 -1.980 2.481", "Br 1.041 1.358 4.047", "F -0.820 -1.590 -0.307", "O 1.435 -2.339 -1.665", "O -1.384 0.044 -1.923", "O -1.057 2.521 -0.900", "O 0.676 -0.499 -3.571", "H -2.021 2.536 2.083", "H -2.669 0.568 0.815", "H -2.649 0.509 3.228", "H 3.100 0.657 0.821", "H 1.760 2.640 0.523", "H 1.387 0.693 -0.879", "H 1.351 -2.601 1.444", "H -0.835 -2.645 2.498", "H 1.135 -2.185 3.805", "H -1.100 -0.827 -1.018", "H 2.229 -2.078 -1.174", "H 0.686 -2.135 -1.063", "H -0.677 -0.076 -2.615", "H -1.267 0.962 -1.558", "H -1.887 3.024 -0.880", "H -0.459 3.056 -1.446", "H 0.448 -0.963 -4.390", "H 1.043 -1.194 -2.970"], "intermediate 1": ["Si -1.200 0.669 -1.552", "Si -1.673 -0.406 0.474", "Si -2.611 0.895 2.178", "Si -2.278 -2.665 0.366", "Br -4.340 -0.131 -0.555", "F -0.049 -0.574 1.102", "O 2.987 1.757 -2.511", "O 3.273 0.523 -0.263", "O 1.655 1.601 1.411", "O 2.019 -1.716 -0.362", "H 0.273 0.876 -1.689", "H -1.636 -0.140 -2.718", "H -1.837 2.009 -1.624", "H -3.742 0.199 2.841", "H -1.585 1.171 3.228", "H -3.079 2.209 1.667", "H -1.145 -3.517 0.840", "H -3.444 -2.962 1.236", "H -2.589 -3.083 -1.025", "H 3.170 0.996 -1.164", "H 2.066 1.648 -2.801", "H 3.523 1.380 -3.229", "H 2.689 1.019 0.421", "H 2.845 -0.407 -0.342", "H 2.002 1.709 2.311", "H 0.994 0.882 1.471", "H 2.461 -2.453 0.088", "H 1.251 -1.488 0.200"], "held point 2": ["Si -1.200 0.669 -1.552", "Si -1.673 -0.406 0.474", "Si -2.611 0.895 2.178", "Si -2.278 -2.665 0.366", "Br -4.340 -0.131 -0.555", "F -0.049 -0.574 1.102", "O 2.987 1.757 -2.511", "O 3.273 0.523 -0.263", "O 1.655 1.601 1.411", "O 2.019 -1.716 -0.362", "H 0.273 0.876 -1.689", "H -1.636 -0.140 -2.718", "H -1.837 2.009 -1.624", "H -3.742 0.199 2.841", "H -1.585 1.171 3.228", "H -3.079 2.209 1.667", "H -1.145 -3.517 0.840", "H -3.444 -2.962 1.236", "H -2.589 -3.083 -1.025", "H 3.170 0.996 -1.164", "H 2.066 1.648 -2.801", "H 3.523 1.380 -3.229", "H 2.689 1.019 0.421", "H 2.845 -0.407 -0.342", "H 2.002 1.709 2.311", "H 0.994 0.882 1.471", "H 2.461 -2.453 0.088", "H 1.251 -1.488 0.200"], "the products' complex": ["Si -3.193 0.010 0.876", "Si -1.913 1.706 -0.132", "Si -0.092 0.926 -1.399", "Si -1.440 3.559 1.235", "Br 0.040 0.538 2.102", "F -2.953 2.337 -1.291", "O 0.083 -2.613 1.096", "O 2.115 -2.541 -2.616", "O 2.374 -2.449 -0.044", "O 3.026 -0.111 0.803", "H -2.581 -1.330 0.692", "H -4.533 -0.022 0.219", "H -3.413 0.252 2.324", "H -0.365 1.203 -2.840", "H 1.175 1.617 -1.048", "H 0.101 -0.539 -1.260", "H -1.900 3.359 2.633", "H 0.006 3.896 1.239", "H -2.172 4.742 0.691", "H 3.200 0.519 0.085", "H -0.041 -1.692 1.428", "H -0.655 -2.753 0.480", "H 2.963 -2.467 -3.084", "H 1.582 -1.798 -2.944", "H 1.438 -2.569 0.366", "H 2.281 -2.463 -1.060", "H 2.683 -1.512 0.241", "H 2.182 0.197 1.208"]}, "notes_on_the_results": {"doubts": ["The highest point of the climb is the reactants' complex, and no saddle, so the barrier is only a rough one."]}, "run_times": ["search by a learned potential (OrbMol-v2) plus a model of solvation (28 atoms): 646 s on 32 vCPUs (AMD EPYC).", "convergence of saddles, with the descents to their ends, by B3LYP-D4 in C-PCM water, in PySCF, 3 runs (28 atoms): 326 to 1,168 s each on 16 vCPUs (AMD EPYC).", "relaxation of the lowest candidates by B3LYP-D4 in C-PCM water, in PySCF, 4 runs (28 atoms): 132 to 556 s each on 16 vCPUs (AMD EPYC, Intel Xeon).", "vibrations by B3LYP-D4 in C-PCM water, in PySCF, 5 runs (28 atoms): 517 to 921 s each on 32 vCPUs (AMD EPYC, Intel Xeon).", "def2-TZVPD single points in PySCF, in four functionals in SMD water, and in ωB97M-V also in C-PCM and a vacuum, 13 runs (2 to 28 atoms): 11 to 1,478 s each on 4 vCPUs (AMD EPYC, Intel Xeon).", "search by a learned potential (OrbMol-v2) plus a model of solvation, 5 runs (14 to 28 atoms): 19 to 661 s each on 16 vCPUs (AMD EPYC, Intel Xeon).", "relaxed scan of a bond by B3LYP-D4 in C-PCM water, in PySCF (28 atoms): 141 s on 16 vCPUs (Intel Xeon).", "relaxation of the lowest candidates by B3LYP-D4 in C-PCM water, in PySCF (14 atoms): 30 s on 8 vCPUs (Intel Xeon).", "vibrations by B3LYP-D4 in C-PCM water, in PySCF, 2 runs (14 atoms): 146 to 174 s each on 16 vCPUs (AMD EPYC, Intel Xeon).", "relaxation of the lowest candidates by B3LYP-D4 in C-PCM water, in PySCF, 5 runs (2 to 14 atoms): 12 to 144 s each on 4 vCPUs (AMD EPYC).", "vibrations by B3LYP-D4 in C-PCM water, in PySCF, 4 runs (2 to 14 atoms): 7 to 233 s each on 4 vCPUs (AMD EPYC).", "search by a learned potential (OrbMol-v2) plus a model of solvation, 2 runs (2 atoms): 11 to 18 s each on 4 vCPUs (AMD EPYC)."]}